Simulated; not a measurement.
{"formula": "C6H16B10", "space_group": "P-1", "property": "relaxed structure and formation energy", "method": {"name": "r²SCAN+rVV10", "program": "dft", "known_error": "On molecular and organic crystals with hydrogen in our tests, none with a Hubbard U, it put 14 formation energies 0.1 eV per atom below their measured enthalpies, and made volumes 5% too small, on average. Its competing phases and elements may have used any of our builds. Put on one zero, their energies agreed within 0.13 meV per atom in nine of ten, but about one magnetic run in fifty ended in another state."}, "notes": ["The hull is built from a list of measured and predicted phases of these elements, in the same method. Most of those were relaxed by a learned potential and then loosely by DFT, which in a few left the potential's cell as it was.", "The formation energy leaves out zero-point energy, which matters with so much hydrogen.", "The cohesive energy is relative to free atoms, and not to free molecules.", "An organic compound can lie far above the hull and still keep, since its bonds change only over high barriers.", "The groups are judged by their atoms' distances, and leave out bonds to metals.", "A label such as C1 counts that element's sites, in the structure's order.", "Our list of phases has no other structure of this formula, so none was compared.", "In a crystal of molecules, the gap in r²SCAN+rVV10 was typically 35 to 45% narrower than by G₀W₀ in our tests."], "values": {"formation_energy_eV_per_atom": -0.101, "energy_above_hull_meV_per_atom": 102, "cohesive_energy_eV_per_atom": 4.68, "band_gap_eV": 4.5, "gap_is_direct": false, "least_direct_gap_eV": 4.51, "density_g_per_cm3": 1.16, "volume_Å3_per_atom": 8.75, "magnetic_order": "none", "covalent_groups_of_non_metals_per_formula_unit": {"C6H16B10": 1}, "dimensions_of_bonding": 0, "is_polar": false, "nearest_neighbours_Å": {"C–H": 1.08, "H–B": 1.18, "C–C": 1.34}, "neighbours": {"C1": "3 C (1 at 1.34, 1 at 1.48 and 1 at 1.50 Å)", "C2": "1 H at 1.08 Å and 2 C at 1.34 and 1.51 Å (C–C–C 116°)", "C3": "3 H at 1.09 Å and 1 C at 1.48 Å", "C4 and C6": "2 C at 1.50 to 1.63 Å and 4 B at 1.70 to 1.73 Å", "C5": "2 H at 1.09 Å (107° apart) and 2 C at 1.51 and 1.52 Å (C–C–C 104°)", "H1, H4, H5, H7, H8 and H10": "1 C at 1.08 to 1.09 Å", "H2, H3, H6, H9, H11, H12, H13, H14, H15 and H16": "1 B at 1.18 to 1.19 Å", "B1, B4, B5 and B9": "1 H at 1.18 Å, 1 C at 1.70 Å and 4 B at 1.76 to 1.79 Å", "B2 and B7": "1 H at 1.18 Å, 2 C at 1.72 to 1.73 Å and 3 B at 1.74 to 1.76 Å", "B3, B6, B8 and B10": "1 H at 1.19 Å and 5 B at 1.74 to 1.79 Å"}, "lowest_mixture_of_other_formulas": [{"formula": "CH4", "space_group": "I-43m", "share_of_atoms": 0.625, "formation_energy_eV_per_atom": -0.258, "structure_is_from": "the Materials Project"}, {"formula": "B4C", "space_group": "Cm", "share_of_atoms": 0.188, "formation_energy_eV_per_atom": -0.13, "structure_is_from": "the Materials Project"}, {"formula": "B13C2", "space_group": "R-3m", "share_of_atoms": 0.188, "formation_energy_eV_per_atom": -0.093, "structure_is_from": "the Materials Project"}], "energy_above_that_mixture_meV_per_atom": 102}, "measured": ["Measured at an unlisted temperature: a = 7.132 Å, b = 7.981 Å, c = 11.866 Å, α = 75.05°, β = 86.24° and γ = 69.07° (Chan et al., Dalton Transactions, 2021; COD 7707759). The relaxed volume is 8.1% smaller. In the measured cell, the relaxed fractional coordinates put every atom but H within 0.11 Å of its measured place, and every H within 0.27 Å. A measured place of H is often rough, above all where it was found with X-rays, which hardly see H and put it too near the atom that it is bonded to.", "Measured: volume 9.52 Å³/atom (296 K, diffraction)."], "structure": {"cell": {"a": 6.937, "b": 7.784, "c": 11.476, "alpha": 75.28, "beta": 85.73, "gamma": 69.1}, "sites": [["C", "2i", 0.015, 0.2699, 0.1756], ["C", "2i", 0.0514, 0.3609, 0.2511], ["C", "2i", 0.1343, 0.6571, 0.927], ["C", "2i", 0.1532, 0.0661, 0.2059], ["C", "2i", 0.217, 0.2423, 0.3455], ["C", "2i", 0.2914, 0.0463, 0.321], ["H", "2i", 0.0307, 0.4903, 0.7533], ["H", "2i", 0.0479, -0.0256, 0.6078], ["H", "2i", 0.0573, 0.1215, 0.8226], ["H", "2i", 0.055, 0.6803, 1.0107], ["H", "2i", 0.1574, 0.2378, 0.4368], ["H", "2i", 0.1656, 0.592, 0.411], ["H", "2i", 0.2206, 0.5062, 0.9388], ["H", "2i", 0.2438, 0.7323, 0.9128], ["H", "2i", 0.2546, 0.977, 0.0111], ["H", "2i", 0.3434, 0.297, 0.3384], ["H", "2i", 0.3119, 0.2447, 0.8677], ["H", "2i", 0.3289, 0.0815, 0.6442], ["H", "2i", 0.3588, 0.8199, 0.5223], ["H", "2i", 0.369, 0.5611, 0.1659], ["H", "2i", 0.3709, 0.4768, 0.6185], ["H", "2i", 0.4427, 0.18, 0.1315], ["B", "2i", 0.1026, 0.865, 0.2158], ["B", "2i", 0.1034, 0.9455, 0.3459], ["B", "2i", 0.2324, 0.7061, 0.3511], ["B", "2i", 0.29, 0.9241, 0.116], ["B", "2i", 0.3474, 0.8297, 0.4183], ["B", "2i", 0.3487, 0.6906, 0.2085], ["B", "2i", 0.4089, 0.0419, 0.1833], ["B", "2i", 0.4635, 0.1982, 0.811], ["B", "2i", 0.4655, 0.1112, 0.6815], ["B", "2i", 0.5006, 0.6682, 0.3341]], "relaxed_in": "r²SCAN+rVV10", "before_relaxation": {"source": "a measured one from the Crystallography Open Database", "space_group": "P-1", "cell": {"a": 7.132, "b": 7.981, "c": 11.866, "alpha": 75.05, "beta": 86.24, "gamma": 69.07}, "sites": [["C", "2i", 0.0131, 0.2648, 0.1799], ["C", "2i", 0.0484, 0.3532, 0.2528], ["C", "2i", 0.1383, 0.6636, 0.9186], ["C", "2i", 0.1508, 0.0655, 0.2088], ["C", "2i", 0.2113, 0.2386, 0.3438], ["C", "2i", 0.2863, 0.0464, 0.3203], ["H", "2i", 0.0235, 0.522, 0.7524], ["H", "2i", 0.0323, 0.0101, 0.6063], ["H", "2i", 0.0327, 0.138, 0.8153], ["H", "2i", 0.0706, 0.6786, 0.99], ["H", "2i", 0.1588, 0.2341, 0.4216], ["H", "2i", 0.183, 0.6015, 0.4018], ["H", "2i", 0.2133, 0.5346, 0.9255], ["H", "2i", 0.2282, 0.7316, 0.9036], ["H", "2i", 0.2624, 0.9625, 0.0261], ["H", "2i", 0.3185, 0.2885, 0.3359], ["H", "2i", 0.3364, 0.2349, 0.8566], ["H", "2i", 0.3415, 0.0942, 0.6487], ["H", "2i", 0.3631, 0.8059, 0.5102], ["H", "2i", 0.3654, 0.5816, 0.1739], ["H", "2i", 0.3881, 0.4546, 0.6246], ["H", "2i", 0.4517, 0.1538, 0.1346], ["B", "2i", 0.1049, 0.8673, 0.218], ["B", "2i", 0.105, 0.9448, 0.3446], ["B", "2i", 0.2345, 0.7114, 0.3493], ["B", "2i", 0.2847, 0.9285, 0.1213], ["B", "2i", 0.3444, 0.8332, 0.4151], ["B", "2i", 0.3455, 0.6994, 0.2111], ["B", "2i", 0.3993, 0.0445, 0.187], ["B", "2i", 0.4737, 0.1892, 0.8076], ["B", "2i", 0.4756, 0.1058, 0.6818], ["B", "2i", 0.4949, 0.6773, 0.3333]]}}, "notes_on_the_results": {"notes": ["DFT reaches this structure both by itself and after a learned potential has taken the relaxation's first steps. No distortion of lower symmetry was looked for, except any that an order of spins or orbitals brings, so the crystal may be unstable against one.", "Its volume ends 8% smaller than in the measured structure from which it began. The calculation leaves out thermal and zero-point expansion.", "The strongest bonds, judged by their lengths, form separate C₆H₁₆B₁₀ groups, and the shortest contact between those is H–H at 2.25 Å. Between atoms other than H it is C–C at 3.60 Å.", "The formation energy is relative to graphite, H₂ molecules and α-rhombohedral B.", "The relaxed crystal is itself among the listed phases, and the Materials Project or the COD lists a sample in its space group.", "No moments survive from a start with parallel spins.", "The band gap is indirect, from the zone-boundary point k = (0, 0.5, 0.5) to the zone-boundary point k = (0.5, 0, −0.5). The least direct gap lies at the zone-boundary point k = (0.5, 0, −0.5). Here k is in the reciprocal axes of the conventional cell."]}, "run_times": {"relaxation_and_ground_state": ["The learned potential PET-MAD, first guess at the structure, which DFT may not use (64 atoms): 28 s on 4 vCPUs (Intel Xeon).", "r²SCAN+rVV10 single point, 2 runs (64 atoms, 18 k-points, spin-polarised): 7 to 11 s each on 16 vCPUs (AMD EPYC).", "r²SCAN+rVV10 relaxation, 3 runs (64 atoms): from 15 s (12 k-points, 9 steps) to 24 s (18 k-points, 11 steps) on 16 vCPUs (AMD EPYC), summing to 59 s.", "r²SCAN+rVV10 single point with band energies, 3 runs (64 atoms, 18 k-points): from 16 s (bands at 30 k-points) to 26 s (bands at 93 k-points) on 16 vCPUs, summing to 62 s.", "Together these used 39 vCPU-minutes."]}}